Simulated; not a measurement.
{"material": "amorphous Ge₂₁Sb₁₈Te₆₁", "family": "selector and phase-change alloys", "design": {"base": "Te", "second": "Ge", "second_percent": 21, "third": "Sb", "third_percent": 18, "fourth": null, "fourth_percent": 0}, "nominal_atomic_percent": {"Ge": 21.0, "Sb": 18.0, "Te": 61.0}, "method": "One cell of this glass, which learned potentials quenched from the melt and DFT then relaxed. One cell's values scatter about the glass's. The melts were cooled under a load, which was chosen to bring six trial glasses near their measured densities. So fast a quench leaves more disorder than a real glass has, and the composition may really crystallise or unmix. VASP then calculated the cells in r²SCAN+rVV10 at one k-point, without spin. A cell counts as relaxed if no force is over 0.15 eV/Å. A learned potential proposes how the ions follow a strain or a field, and directions in which it slides are pinned. That can leave one cell's modulus a fifth too high. The moduli are Voigt's averages, an upper bound. Neighbours are counted within 0.4 Å of the sum of their covalent radii but not across four-membered rings, and their means are over the atoms. The mean bond length averages each kind of bond's median. The formation energy is from the elements' crystals and molecules, whose runs had their own cutoff and k-meshes, with no correction. The electrons' responses are plain r²SCAN's. The spectrum is of independent electrons on a finer mesh, with the empty bands raised by HSE06's shift. Tauc's line is fitted where α is 100,000 to 400,000 per cm. The index is at 1550 nm, from that spectrum alone. The index leaves out the defects' absorption, below the Tauc gap or under 0.25 eV in r²SCAN. A nearly gapless cell's index can be a fifth from the others'.", "check_against_measurements": {"summary": "Against measurements on chalcogenide films and glasses, this method's mean error, and its root-mean-square error in a change, were: density 3% low and 4% (32 cases, and 1 with no value); Young's modulus 14% low and 20% (32 cases); index 7% high and 11% (18 cases); dielectric constant κ 4% high and 24% (8 cases, and 2 with no value); Tauc gap 22% low and 29% (27 cases). Over amorphous materials of all sorts, they were 1% high and 2% for 50 bond lengths, and 1% high and 13% for 53 coordination numbers. Between like materials the Tauc gap did no better than predicting no change. There were too few cases to judge dielectric constant κ. No formation energy or thermal conductivity was compared.", "properties": {"density": {"bar": "met", "least_change_taken_as_resolved": "10%"}, "Young's modulus": {"bar": "missed, with an error in a change of 20%, against a bar of 13% and 44% for predicting no change", "least_change_taken_as_resolved": "22%"}, "refractive index": {"bar": "missed, with an error in a change of 11%, against a bar of 3.5% and 22% for predicting no change", "least_change_taken_as_resolved": "13%"}, "mean bond length": {"bar": "missed, with an error in a change of 2.7% among films, against a bar of 2% and 22% for predicting no change", "least_change_taken_as_resolved": "4%"}, "mean coordination number": {"bar": "missed, with an error in a change of 13% (15% among films), against a bar of 10% and 69% for predicting no change", "least_change_taken_as_resolved": "17%"}}, "failed": {"Tauc gap, between like materials": "an error in a change of 29%, against a bar of 9% and 24% for predicting no change"}}, "doubts": ["Its gap in r²SCAN is under 0.25 eV on the spectrum's finer mesh, and defect levels often inflate such a cell's ε∞, which here is 20.6."], "atoms_in_the_cell": {"Ge": 21, "Sb": 18, "Te": 61}, "density_g_per_cm3": 5.673, "youngs_modulus_gpa": 22.82, "mean_coordination": 2.8, "mean_bond_length_angstrom": 2.79, "formation_energy_ev_per_atom": 0.033, "static_dielectric_constant": 39.901, "refractive_index": 4.903, "tauc_gap_ev": 0.536, "bulk_modulus_gpa": 18.747, "shear_modulus_gpa": 8.797, "electronic_dielectric_constant": 20.632, "hse06_gap_between_levels_at_gamma_ev": 0.63, "failures": [], "structure_from_the_learned_potential": {"cubic_cell_side_angstrom": 14.815, "positions_angstrom": {"Ge": [[8.366, 1.939, 11.511], [3.668, 6.874, 7.426], [5.4, 13.348, 2.975], [8.585, 4.686, 8.563], [14.003, 12.488, 7.732], [11.505, 2.256, 6.641], [6.879, 9.961, 2.041], [12.713, 5.816, 12.392], [8.796, 2.277, 9.106], [10.18, 7.31, 6.651], [12.697, 8.573, 8.964], [10.821, 3.5, 0.06], [9.837, 10.274, 9.564], [2.104, 10.074, 8.262], [5.653, 3.764, 6.732], [2.369, 4.278, 9.035], [14.657, 14.623, 2.664], [7.219, 10.065, 12.584], [1.315, 7.451, 0.213], [13.09, 4.664, 10.061], [4.1, 9.973, 5.139]], "Sb": [[8.641, 3.402, 3.172], [0.594, 3.654, 2.507], [9.212, 6.982, 0.954], [1.337, 14.055, 4.872], [1.7, 3.831, 13.491], [4.408, 3.749, 10.793], [14.695, 4.647, 6.739], [8.511, 13.356, 14.657], [11.65, 14.378, 14.558], [7.213, 1.141, 7.265], [6.321, 6.768, 4.124], [11.259, 10.893, 5.537], [5.552, 10.491, 9.207], [2.167, 12.276, 14.525], [0.093, 14.527, 11.689], [14.288, 11.047, 14.725], [5.756, 1.693, 14.029], [3.651, 1.44, 1.819]], "Te": [[11.955, 4.747, 6.049], [3.341, 2.199, 7.573], [6.773, 8.327, 14.472], [13.144, 2.156, 14.737], [0.129, 14.708, 8.788], [11.29, 1.611, 9.13], [13.079, 1.852, 3.281], [6.843, 5.251, 1.605], [3.433, 12.194, 7.795], [11.568, 9.085, 0.196], [9.587, 11.448, 1.688], [6.532, 11.666, 4.61], [10.336, 6.493, 9.297], [9.689, 1.218, 5.16], [5.77, 8.484, 6.739], [10.751, 1.513, 12.354], [0.372, 5.904, 4.206], [12.914, 12.807, 2.048], [5.702, 12.665, 0.451], [8.844, 8.418, 3.471], [8.964, 12.947, 3.962], [4.458, 8.496, 2.802], [0.412, 9.256, 2.148], [3.357, 4.207, 1.142], [4.059, 5.178, 5.119], [6.01, 5.43, 8.954], [13.863, 1.274, 5.968], [12.85, 12.715, 12.493], [7.65, 13.152, 7.641], [11.455, 12.721, 7.676], [6.887, 14.67, 12.076], [7.006, 3.89, 12.678], [12.558, 8.613, 2.757], [14.588, 10.573, 9.463], [2.912, 12.493, 3.064], [8.339, 5.016, 5.964], [2.273, 2.106, 4.193], [12.758, 8.531, 6.213], [3.463, 8.69, 9.989], [1.851, 8.563, 6.121], [14.66, 6.655, 8.988], [2.083, 12.584, 11.703], [3.308, 1.526, 12.617], [13.939, 5.569, 14.738], [0.597, 8.934, 12.843], [8.823, 12.777, 10.154], [3.299, 5.885, 12.455], [5.983, 0.981, 3.615], [3.154, 9.588, 14.222], [7.7, 8.657, 10.47], [0.502, 3.086, 10.599], [9.499, 11.317, 12.935], [12.5, 8.416, 12.038], [5.102, 0.933, 9.363], [0.993, 0.49, 0.417], [14.661, 11.606, 5.375], [10.165, 5.329, 13.042], [8.979, 9.858, 6.988], [10.984, 4.907, 2.41], [8.959, 1.8, 0.822], [5.29, 11.665, 11.958]]}}, "structure_relaxed_by_dft": {"cubic_cell_side_angstrom": 14.987, "positions_angstrom": {"Ge": [[8.562, 1.918, 11.645], [3.739, 6.969, 7.504], [5.458, 13.607, 2.99], [8.585, 4.684, 8.519], [14.165, 12.598, 7.87], [11.613, 2.241, 6.659], [6.808, 10.156, 2.07], [12.824, 5.825, 12.506], [8.909, 2.291, 9.209], [10.241, 7.327, 6.657], [12.927, 8.563, 9.142], [10.894, 3.719, 0.157], [9.962, 10.3, 9.69], [2.127, 10.178, 8.421], [5.613, 3.653, 6.765], [2.385, 4.168, 9.092], [14.798, 14.789, 2.659], [7.295, 10.168, 12.771], [1.492, 7.883, 0.438], [13.297, 4.672, 10.176], [4.076, 10.149, 5.241]], "Sb": [[8.677, 3.317, 3.214], [0.656, 3.772, 2.57], [9.051, 7.042, 1.078], [1.338, 14.193, 4.892], [1.952, 3.883, 13.567], [4.501, 3.732, 10.812], [14.873, 4.67, 6.8], [8.996, 13.589, 14.696], [11.867, 14.565, 14.556], [7.262, 1.047, 7.438], [6.281, 6.907, 4.299], [11.289, 10.99, 5.672], [5.59, 10.727, 9.407], [2.136, 12.61, 14.745], [0.039, 14.688, 11.797], [14.403, 11.339, 14.924], [5.897, 1.624, 14.122], [3.728, 1.501, 1.775]], "Te": [[12.103, 4.757, 6.059], [3.292, 2.047, 7.658], [6.697, 8.477, 14.679], [13.318, 2.715, 14.848], [0.107, 14.842, 8.905], [11.433, 1.607, 9.177], [13.302, 1.936, 3.325], [6.823, 5.323, 1.726], [3.447, 12.348, 8.031], [11.671, 9.197, 0.226], [9.635, 11.578, 1.684], [6.552, 11.876, 4.668], [10.296, 6.511, 9.284], [9.862, 1.156, 5.112], [5.797, 8.631, 6.799], [11.012, 1.577, 12.437], [0.399, 6.047, 4.332], [13.009, 12.986, 2.066], [5.83, 13.069, 0.484], [8.751, 8.611, 3.475], [9.064, 12.998, 3.983], [4.44, 8.685, 2.912], [0.469, 9.684, 2.253], [3.436, 4.269, 1.173], [4.028, 5.233, 5.273], [6.014, 5.43, 8.937], [14.031, 1.351, 6.01], [12.973, 12.817, 12.557], [7.773, 13.273, 7.772], [11.607, 12.853, 7.762], [7.078, 14.795, 12.172], [7.23, 3.85, 12.813], [13.04, 8.234, 2.408], [14.768, 10.678, 9.635], [2.936, 12.74, 3.053], [8.271, 4.958, 5.914], [2.33, 2.137, 4.162], [12.804, 8.613, 6.438], [3.567, 8.83, 10.12], [1.86, 8.676, 6.266], [14.914, 6.654, 9.06], [2.134, 12.851, 11.871], [3.411, 1.5, 12.747], [14.19, 5.428, 14.8], [0.655, 9.102, 13.104], [8.931, 12.8, 10.306], [3.494, 5.917, 12.433], [5.995, 1.073, 3.738], [3.192, 9.698, 14.357], [7.812, 8.738, 10.656], [0.485, 3.087, 10.803], [9.633, 11.327, 13.077], [12.582, 8.463, 12.443], [5.15, 0.794, 9.415], [1.003, 0.493, 0.399], [14.883, 11.768, 5.51], [10.269, 5.385, 13.181], [9.067, 9.919, 7.121], [10.984, 4.994, 2.517], [9.196, 1.826, 0.77], [5.346, 11.782, 12.162]]}}, "run_times": ["melt and quench on a learned NEP in LAMMPS, and an anneal on PET-MAD-S 1.6, 6 runs (100 atoms): 879 to 1,280 s each on 4 vCPUs (AMD EPYC).", "r²SCAN+rVV10 relaxation in VASP, 6 runs (100 atoms): 520 to 2,395 s each on 16 vCPUs (AMD EPYC, Intel Xeon).", "r²SCAN response to a field in VASP, with no result: 75 s on 16 vCPUs (Intel Xeon).", "r²SCAN+rVV10 elastic constants in VASP, 6 runs (100 atoms): 768 to 2,242 s each on 16 vCPUs (AMD EPYC, Intel Xeon).", "HSE06 levels in VASP, 4 runs (100 atoms): 217 to 316 s each on 16 vCPUs (AMD EPYC, Intel Xeon).", "r²SCAN optical spectrum in VASP, 4 runs (100 atoms): 550 to 884 s each on 16 vCPUs (AMD EPYC, Intel Xeon).", "r²SCAN response to a field in VASP, 3 runs (100 atoms): 2,310 to 11,869 s each on 16 vCPUs (AMD EPYC, Intel Xeon).", "r²SCAN+rVV10 force constants in VASP, 3 runs (100 atoms): 641 to 854 s each on 16 vCPUs (AMD EPYC, Intel Xeon)."]}